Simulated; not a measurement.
{"formula": "Tl3VO4", "space_group": "Imm2", "property": "relaxed structure and formation energy", "method": {"name": "r²SCAN", "program": "our DFT code", "known_error": "On oxides and halides in our tests, it missed measured formation enthalpies by 0.07 eV per atom and volumes by 1% on average. Its competing phases and elements may have used one too. Put on one zero, their energies agreed within 0.13 meV per atom in nine of ten, but about one magnetic run in fifty ended in another state."}, "notes": ["A learned potential took the relaxation's first steps, and DFT finished it. No distortion of lower symmetry was looked for, except any that an order of spins or orbitals brings, so the crystal may be unstable against one.", "The values with spin–orbit coupling rest on a further run, with no atom moved. All the others leave it out. In our tests on six compounds, our DFT code and VASP differed by 0.01 eV per atom on average in the coupling's effect on the formation energy.", "The hull is built from a list of measured and predicted phases of these elements, in the same method. Most of those were relaxed by a learned potential and then loosely by DFT, which in a few left the potential's cell as it was.", "In our tests the cohesive energies of 22 transition metals missed by 0.4 eV per atom on average, and a compound carries its elements' errors in proportion.", "Without spin–orbit coupling, which lowers free atoms of Tl, Pb, Bi and Po, the cohesive energy is too high.", "A label such as Tl1 counts that element's sites, in the structure's order.", "The formation energy is relative to hcp Tl, bcc V and O₂ molecules.", "A real form can lie above another if it is made at high pressure or temperature. DFT can also misrank two forms, as r²SCAN puts rutile above anatase, and hcp Co above bcc.", "In our tests on thirteen oxides of pentavalent V, the gap in r²SCAN was from 13% narrower than the measured one to 30% wider, and more often wider.", "With spin–orbit coupling a gap in r²SCAN is usually too narrow, so it needn't be nearer the real one than the gap without."], "values": {"formation_energy_eV_per_atom": -1.678, "energy_above_hull_meV_per_atom": 7, "cohesive_energy_eV_per_atom": 4.46, "band_gap_eV": 2.81, "gap_is_direct": false, "least_direct_gap_eV": 2.89, "density_g_per_cm3": 7.68, "volume_Å3_per_atom": 19.67, "magnetic_order": "none", "formation_energy_with_spin_orbit_eV_per_atom": -1.618, "band_gap_with_spin_orbit_eV": 2.67, "least_direct_gap_with_spin_orbit_eV": 2.77, "dimensions_of_bonding": 3, "is_polar": true, "nearest_neighbours_Å": {"V–O": 1.71, "Tl–O": 2.5}, "neighbours": {"Tl1": "4 O (2 at 2.51 and 2 at 2.79 Å) [TlO₄, all to one side, with angles of 73, 79 and 152°]", "Tl2": "3 O (1 at 2.50 and 2 at 2.66 Å) [distorted TlO₃ trigonal pyramid; 2 more O at 3.11 Å]", "V": "4 O (2 at 1.71 and 2 at 1.73 Å) [VO₄ tetrahedron]", "O1": "1 V at 1.73 Å and 3 Tl (1 at 2.51 and 2 at 2.66 Å)", "O2": "1 V at 1.71 Å and 2 Tl at 2.50 and 2.79 Å"}, "shortest_distances_of_other_pairs_Å": {"Tl–V": 3.52, "Tl–Tl": 3.63}, "lowest_mixture_of_other_formulas": [{"formula": "Tl4V2O7", "space_group": "P-3m1", "share_of_atoms": 0.812, "formation_energy_eV_per_atom": -1.869, "structure_is_from": "the Materials Project"}, {"formula": "Tl2O", "space_group": "R-3m", "share_of_atoms": 0.188, "formation_energy_eV_per_atom": -0.664, "structure_is_from": "the Materials Project"}], "energy_above_that_mixture_meV_per_atom": -35}, "structure": {"cell": {"a": 5.881, "b": 8.235, "c": 6.497}, "sites": [["Tl", "2a", 0, 0, 0], ["Tl", "4d", 0, 0.2351, 0.4724], ["V", "2b", 0, 0.5, 0.9577], ["O", "4c", 0.2545, 0, 0.311], ["O", "4d", 0, 0.3289, 0.1058]], "relaxed_in": "r²SCAN", "before_relaxation": {"source": "a calculated one from the Materials Project", "space_group": "Imm2", "cell": {"a": 5.896, "b": 8.219, "c": 6.469}, "sites": [["Tl", "2a", 0, 0, 0], ["Tl", "4d", 0, 0.2353, 0.4779], ["V", "2b", 0, 0.5, 0.9606], ["O", "4c", 0.2537, 0, 0.313], ["O", "4d", 0, 0.3272, 0.1099]]}}, "notes_on_the_results": {"notes": ["Through its 4 O, Tl1 shares faces with 2 Tl, and corners with 4 V. Through its 3 O, Tl2 shares a face with 1 Tl, an edge with 1 Tl, and corners with 3 V. Through its 4 O, V shares corners with 10 Tl.", "The crystal lies 7 meV per atom above another structure of this formula, one from our own calculations in space group P6_3. That structure has a formation energy of −1.685 eV per atom and 21.5 Å³ per atom, and is listed with 16 atoms in its primitive cell. On its own mesh of k-points, that structure's gap is 2.9 eV in r²SCAN.", "The relaxed crystal is itself among the listed phases, one from the Materials Project, and the Materials Project or the COD lists a sample in its space group.", "No moments survive from a start with parallel spins.", "The band gap is indirect, from the zone-boundary point k = (0.5, 0.5, 0) to the zone-boundary point k = (0.5, 0.5, 0.5). The least direct gap lies at the zone-boundary point k = (0.5, 0.5, 0). Here k is in the reciprocal axes of the conventional cell."]}, "run_times": {"relaxation_and_ground_state": ["Our DFT code, r²SCAN single point, 2 runs (8 atoms): 10 s (45 k-points) and 11 s (4×4×4 k-mesh, spin-polarised) on 4 vCPUs (Intel Xeon).", "Our DFT code, r²SCAN relaxation, 2 runs (8 atoms): 11 s (288 k-points, 2 steps) and 13 s (4×4×4 k-mesh, 8 steps) on 4 vCPUs.", "Our DFT code, r²SCAN single point with band energies, 5 runs (8 atoms, 4×4×4 k-mesh): from 10 s (bands at 15 k-points) to 16 s (bands at 46 k-points) on 4 vCPUs, summing to 67 s.", "Our DFT code, r²SCAN+SOC single point with band energies (8 atoms, 45 k-points, bands at 11 k-points): 23 s on 4 vCPUs (AMD EPYC).", "Our DFT code, r²SCAN+SOC single point with band energies (8 atoms, 45 k-points, with a search for the band edges over many further k-points): 12 s on 16 vCPUs (AMD EPYC).", "Together these used 12 vCPU-minutes."]}}